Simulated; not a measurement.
{"formula": "Ba2Rh3PdSb4", "space_group": "P-4m2", "property": "orbital make-up of the electronic states", "method": {"name": "r²SCAN, with Löwdin's projections of the states", "program": "our DFT code", "known_error": "In our tests on 61 crystals, our DFT code and VASP agreed within 0.05 eV on a centre and 1 point on a share nine times in ten, but another choice of orbitals often changes a share by 10 to 60% of itself, and typically moves a centre by 0.1 eV, or by 0.3 for an early metal's d and 0.7 for a metal's p."}, "notes": ["Our DFT code projects the states on free atoms' orbitals, made orthogonal by Löwdin's method, and our own script averages over energy, so counts and shares are approximate.", "A shell's centre is the mean energy of the middle 80% of its filled states, over all its element's atoms, and its marks are the means around their 10% and 90% points. Its count includes its share of the bonds, so a formally empty shell has one too.", "Energies are from the Fermi level, and states are counted down to −12 eV, or −17 for Ba 5p, Sb 5s and Sb 5p. A shell may have gaps between its marks, so its centre is a mean and needn't be a level. Weight in a distant band can pull a mark far out, and the centre too.", "Densities of states are of both spins, and are converged to about 5%, except beside narrow peaks and in dips. Those at the Fermi level are averaged over about 0.1 eV, so beside a steep edge they take in its tail.", "The rest of the states lies in shells that aren't named, such as most elements' outer s, or in no orbital, as between the atoms. Most metals' empty p shells aren't projected on, so their neighbours' counts and shares take in part of that weight.", "The empty d shell of Ba is projected on for the shares, and not for the counts.", "The d shell of Ba is wide enough to take in part of the neighbours' states, so its weight at the Fermi level can be too high.", "These states are calculated without spin–orbit coupling, which would split Ba 5p and Sb 5p."], "values": {"filled_shells": {"Ba 5p": {"electrons_per_atom": 6.0, "centre_eV": -13.3, "lower_mark_eV": -13.5, "upper_mark_eV": -12.1}, "Rh 4d": {"electrons_per_atom": 8.6, "centre_eV": -2.27, "lower_mark_eV": -4.1, "upper_mark_eV": -0.8}, "Pd 4d": {"electrons_per_atom": 9.4, "centre_eV": -3.18, "lower_mark_eV": -4.4, "upper_mark_eV": -1.7}, "Sb 5s": {"electrons_per_atom": 1.6, "centre_eV": -9.75, "lower_mark_eV": -11.0, "upper_mark_eV": -5.4}, "Sb 5p": {"electrons_per_atom": 3.6, "centre_eV": -3.29, "lower_mark_eV": -5.5, "upper_mark_eV": -0.6}}, "states_at_the_fermi_level_per_eV_per_atom": 0.56, "mean_states_per_eV_per_atom_in_ranges_from_the_fermi_level": {"−1.5 to 0 eV": 0.71, "−0.3 to 0 eV": 0.63, "0 to 0.3 eV": 0.54, "0 to 1.5 eV": 0.42}, "shares_at_the_fermi_level_percent": {"Rh 4d": 36, "Sb 5p": 33, "Ba 5d": 16, "Pd 4d": 6, "Sb 5s": 3, "the rest": 6}, "states_at_the_fermi_level_per_eV_per_atom_of_its_element": {"Ba 5d": 0.45, "Rh 4d": 0.67, "Pd 4d": 0.35, "Sb 5s": 0.041, "Sb 5p": 0.46}}, "structure": {"cell": {"a": 4.733, "c": 10.491}, "sites": [["Ba", "2g", 0, 0.5, 0.2488], ["Rh", "1a", 0, 0, 0], ["Rh", "2g", 0, 0.5, 0.6176], ["Pd", "1b", 0.5, 0.5, 0], ["Sb", "1c", 0.5, 0.5, 0.5], ["Sb", "1d", 0, 0, 0.5], ["Sb", "2g", 0, 0.5, 0.8752]], "relaxed_in": "r²SCAN", "starting_structure": "a calculated one from the Alexandria database"}, "ground_state": {"method": "r²SCAN", "program": "our DFT code", "energy_above_hull_meV_per_atom": 29, "magnetic_order": "none"}, "notes_on_the_results": {"notes": ["Within 1.5 eV of the Fermi level the density of states, per eV and atom and averaged over about 0.1 eV, is highest (0.79) at −0.55 eV. Within 1.5 eV of the Fermi level it is lowest (0.26) at +1.20 eV."]}, "run_times": {"this_property": ["Our DFT code, r²SCAN single point with density of states, 2 runs (10 atoms, 256 k-points, 1,372-point k-mesh for the density of states): 33 to 43 s each on 16 vCPUs (AMD EPYC).", "Of these, the runs added for the analysis of the shells (methods run: r²SCAN) used 8.8 vCPU-minutes.", "Of these, the runs added for the analysis of the Fermi level (methods run: r²SCAN) used 11 vCPU-minutes.", "A calculation may also rest on runs that weren't added for it."]}}